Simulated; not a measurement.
{"formula": "InGaSn", "space_group": "Fmmm", "property": "plasma frequency and Fermi velocity", "method": {"name": "r²SCAN", "program": "The DFT code and BoltzTraP2 26.3.1", "known_error": "In our tests on 28 metals, its plasma frequencies missed the measured ones by 13% in the median and were mostly too high, most of all in the magnets Fe and FeSn, at 1.7 and 2.6 times the measured."}, "notes": ["BoltzTraP2 interpolated the bands from 12253 irreducible k-points. The sums over the Fermi surface are at 300 K, without spin–orbit coupling. The plasma frequency is Drude's, unscreened. All electrons are taken to have one mean free path λ, which isn't calculated. Correlations that make electrons heavier are left out.", "The remaining notes are on the crystal's structure and ground state.", "r²SCAN puts grey tin, the reference for Sn, about 0.1 eV per atom too far below white tin, the metal (against the real difference in Mehl et al., arXiv:2010.07168). So a metal's formation energy can be about 0.1 eV too high for each Sn atom, as our fit to measured intermetallics also finds, with a wide scatter. That changes its energy above the hull only where elemental Sn is a competing phase."], "structure": {"cell": {"a": 5.481, "b": 10.737, "c": 9.855}, "sites": [["In", "8h", 0, 0.1479, 0], ["Ga", "8f", 0.25, 0.25, 0.25], ["Sn", "8i", 0, 0, 0.3411]], "relaxed_in": "r²SCAN", "starting_structure": "a calculated one from the Alexandria database"}, "values": {"plasma_frequency_eV": 8.4, "rms_fermi_velocity_1e5_m_per_s": 12.4, "resistivity_times_mean_free_path_1e-16_ohm_m2": 9.01, "lowest_plasma_frequency_eV": 7.78, "highest_plasma_frequency_eV": 9.1, "resistivity_times_mean_free_path_along_best_axis_1e-16_ohm_m2": 7.96, "resistivity_times_mean_free_path_along_worst_axis_1e-16_ohm_m2": 10.0}, "ground_state": {"method": "r²SCAN", "program": "dft", "energy_above_hull_meV_per_atom": 130, "magnetic_order": "none"}, "notes_on_the_results": {"notes": ["The plasma frequency is 9.10 eV along a, 8.28 along c and 7.78 along b, with a root mean square of 8.40. On their own k-mesh, these sums have 0.42 states per eV and atom at the Fermi level.", "The resistivity times λ is 7.96 × 10⁻¹⁶ Ω m² along a, 9.27 along c and 10.0 along b, with a harmonic mean of 9.01."]}, "run_times": {"this_property": ["r²SCAN single point with band energies (6 atoms, 7×7×7 k-mesh, bands at 99 k-points): 15 s on 4 vCPUs (AMD EPYC).", "r²SCAN single point with band energies, 15 runs (6 atoms, 7×7×7 k-mesh): from 7 s (bands at 264 k-points) to 27 s (bands at 2,450 k-points) on 16 vCPUs (AMD EPYC), summing to 4.3 min.", "BoltzTraP2, band interpolation and Boltzmann transport, 4 runs (6 atoms, 7 bands): from 13 s (264 irreducible k-points) to 22 s (1,718 irreducible k-points) on 4 vCPUs (AMD EPYC), summing to 74 s.", "BoltzTraP2, band interpolation and Boltzmann transport, 2 runs (6 atoms, 7 bands): 59 s (4,521 irreducible k-points) and 10 min (12,253 irreducible k-points) on 32 vCPUs.", "Together these used 7.2 vCPU-hours."]}}